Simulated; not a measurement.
{"series": "Added Cl atoms in amorphous In–Ga–Zn oxides with Ga:Zn = 1:1", "what_changes": "In's share of the cations, and the rate of cooling where the members' names differ in it", "about": "These values are gathered from the members' own records, and the series may have further members that aren't given here. A pair of members is compared in the methods that have both. The methods disagree on it if two put it in opposite orders, each by more than any stated margin, and it's otherwise too close to tell if one is within that margin. Signs are counted likewise. A percentage is null where the mean size is within the margin. Agreement between methods doesn't show that they're right.", "quantities": [{"quantity": "the mean over sites of the barrier of the lowest hop found at charge −1 (Cl moves to another place), in eV", "methods_and_checks": ["Plane-wave PAW DFT in our DFT code, in periodic amorphous cells of about 72 metal atoms that a learned potential quenched and r²SCAN relaxed. r²SCAN found the structures, and the hybrids are single points there. DD-PBE0 has 1/ε∞ of exact exchange, and HISS is a double range-separated hybrid. Each site is an O that was chosen at random, apart from its cell's others. \"HSE06, relaxed\" is no single point, but has each structure converged again in HSE06. At each charge DFT relaxed starting structures about the site. Where a first round of those gave a form of the wanted sort, with an even number of electrons, a learned potential proposed more. The lowest form of that sort was taken, which needn't be the lowest in the cell. Where hops were searched, it then settled, step by step, into any lower minimum that it reaches with its charge kept, either over less than 0.2 eV or, if that minimum is no hop away, by a way no higher than its lowest hop. The film wasn't annealed about it. Only the ion Cl⁻ was searched, between the film's atoms or in the place of an O that it pushes out. The first starts lay within about 3.5 Å of the chosen O, and were followed wherever they relaxed to. A hop moves the defect by over 1.5 Å, or changes which anions are bonded to each other. It keeps its charge all the way, and in r²SCAN has a barrier back of at least 0.15 eV. Ways on which the charge leaves for a band weren't aimed at, and don't count. A move of under 2.5 Å counts only if the ion both loses a metal and gains one. Changing places with an O was hardly searched. A hop may only cross the void that it's in, and leaving that can take several times as much, so the lowest doesn't show how mobile it is. A hop's barrier is r²SCAN's highest saddle over the start, with no zero-point energy or correction for images. Where it has several, those within 0.1 eV of that one were tested too, and some lower ones, as where its prefactor is large. Its rate adds the waiting time over any of them that lengthens the wait by a quarter or more in some method. An untested one may still be the slowest. A rate is along that one way, and counts no time in any minimum but the start. A hop's end may fall further. A single hop may be undone, so these aren't the activation energies of diffusion. A hop is a site's lowest of its sort in r²SCAN, even where the defect would sooner ionise. A site has no value where none of that sort was converged, and may have none where its search suggests a lower one, so those that have one needn't be typical. Nor has it one in a method in which the hop is shallow, with a filled level at its start or a counted saddle over the conduction edge or within 0.3 eV of it. Of a site's hops that end with the same sort of bonds among anions, only the lowest counts, and none does where a lower way was left unjoined. Two sites that lead to one form and hop count once. The methods share their sites, so they can agree on a difference that is only the sites' scatter. At 14 sites of seven such defects in two compositions, r²SCAN's search was repeated with about twice the starts and paths. Two, of F and Cl in an O's place, found lower starts and hadn't ended. Of the others' 14 lowest barriers, eight stayed within 0.05 eV, and six fell, by 3 to 23%, so a lower hop is often missed. Converged again in cells four times as large, in r²SCAN at the lower cutoff, 13 barriers moved by 0.06 eV (root mean square; 4% of their mean), and one of them by about 20%. Another, which moves 26 atoms, didn't converge there. At the same structures, 94 r²SCAN barriers, none of them O₂'s, differed in VASP by 0.05 eV (root mean square; 4% of their mean), and the oxide ion's by 9%. Against the RPA at the same structures, 131 barriers of F, Cl, N₂ and the oxide ion differed by 8% in r²SCAN, 4% in HSE06, 5% in DD-PBE0 and 14% in HISS (root mean squares, over their mean of 1.3 eV). These defects' prefactors weren't tested, and nor was the harmonic approximation. We know of no measured barrier or rate that is surely this defect's, so these values are unchecked."], "members": [{"member": "In:Ga:Zn = 0:1:1, cooled at 10 K/ps", "note": "Over 8 of 8 sites, with a standard error of about 0.24.", "r²SCAN": 1.3, "HSE06": 1.34, "DD-PBE0": 1.34, "HISS": 1.37, "HSE06, relaxed": 1.34}, {"member": "In:Ga:Zn = 1:1:1, cooled at 10 K/ps", "note": "Over 14 of 16 sites, with a standard error of about 0.18.", "r²SCAN": 1.2, "HSE06": 1.21, "DD-PBE0": 1.22, "HISS": 1.27, "HSE06, relaxed": 1.21}, {"member": "In:Ga:Zn = 2:1:1, cooled at 10 K/ps", "note": "Over 6 of 8 sites, with a standard error of about 0.21. Those that have it needn't be typical.", "r²SCAN": 1.59, "HSE06": 1.64, "DD-PBE0": 1.65, "HISS": 1.73, "HSE06, relaxed": 1.64}, {"member": "In:Ga:Zn = 3:1:1, cooled at 10 K/ps", "note": "Over 8 of 8 sites, with a standard error of about 0.18.", "r²SCAN": 1.08, "HSE06": 1.04, "DD-PBE0": 1.04, "HISS": 1.04, "HSE06, relaxed": 1.04}, {"member": "In:Ga:Zn = 4:1:1, cooled at 10 K/ps", "note": "Over 6 of 7 sites, with a standard error of about 0.20.", "r²SCAN": 1.64, "HSE06": 1.62, "DD-PBE0": 1.62, "HISS": 1.66, "HSE06, relaxed": 1.63}, {"member": "In:Ga:Zn = 10:1:1, cooled at 30 K/ps", "note": "Over 7 of 7 sites, with a standard error of about 0.25.", "r²SCAN": 1.9, "HSE06": 1.89, "DD-PBE0": 1.89, "HISS": 1.94, "HSE06, relaxed": 1.88}], "agreement": {"margin": 0.35, "all methods": {"on_each_member's_sign": {"agree": 6, "disagree": 0}, "on_each_pair's_order": {"agree": 7, "disagree": 0, "too_close_to_tell": 8}}, "HSE06 against r²SCAN": {"on_each_member's_sign": {"agree": 6, "disagree": 0}, "on_each_pair's_order": {"agree": 7, "disagree": 0, "too_close_to_tell": 8}, "mean_difference": 0.005, "mean_absolute_difference_as_percent_of_the_mean_size": 2.0, "mean_absolute_difference_in_changes_between_members_as_percent_of_their_mean_size": 11.4}, "DD-PBE0 against r²SCAN": {"on_each_member's_sign": {"agree": 6, "disagree": 0}, "on_each_pair's_order": {"agree": 7, "disagree": 0, "too_close_to_tell": 8}, "mean_difference": 0.00833, "mean_absolute_difference_as_percent_of_the_mean_size": 2.2, "mean_absolute_difference_in_changes_between_members_as_percent_of_their_mean_size": 12.4}, "HISS against r²SCAN": {"on_each_member's_sign": {"agree": 6, "disagree": 0}, "on_each_pair's_order": {"agree": 7, "disagree": 0, "too_close_to_tell": 8}, "mean_difference": 0.05, "mean_absolute_difference_as_percent_of_the_mean_size": 4.4, "mean_absolute_difference_in_changes_between_members_as_percent_of_their_mean_size": 18.9}, "HSE06, relaxed against r²SCAN": {"on_each_member's_sign": {"agree": 6, "disagree": 0}, "on_each_pair's_order": {"agree": 7, "disagree": 0, "too_close_to_tell": 8}, "mean_difference": 0.005, "mean_absolute_difference_as_percent_of_the_mean_size": 2.0, "mean_absolute_difference_in_changes_between_members_as_percent_of_their_mean_size": 11.4}}}, {"quantity": "the mean over sites of log10 of the rate per second of the lowest hop found at charge −1 (Cl moves to another place), at 400 °C", "methods_and_checks": ["Plane-wave PAW DFT in our DFT code, in periodic amorphous cells of about 72 metal atoms that a learned potential quenched and r²SCAN relaxed. r²SCAN found the structures, and the hybrids are single points there. DD-PBE0 has 1/ε∞ of exact exchange, and HISS is a double range-separated hybrid. Each site is an O that was chosen at random, apart from its cell's others. \"HSE06, relaxed\" is no single point, but has each structure converged again in HSE06. At each charge DFT relaxed starting structures about the site. Where a first round of those gave a form of the wanted sort, with an even number of electrons, a learned potential proposed more. The lowest form of that sort was taken, which needn't be the lowest in the cell. Where hops were searched, it then settled, step by step, into any lower minimum that it reaches with its charge kept, either over less than 0.2 eV or, if that minimum is no hop away, by a way no higher than its lowest hop. The film wasn't annealed about it. Only the ion Cl⁻ was searched, between the film's atoms or in the place of an O that it pushes out. The first starts lay within about 3.5 Å of the chosen O, and were followed wherever they relaxed to. A hop moves the defect by over 1.5 Å, or changes which anions are bonded to each other. It keeps its charge all the way, and in r²SCAN has a barrier back of at least 0.15 eV. Ways on which the charge leaves for a band weren't aimed at, and don't count. A move of under 2.5 Å counts only if the ion both loses a metal and gains one. Changing places with an O was hardly searched. A hop may only cross the void that it's in, and leaving that can take several times as much, so the lowest doesn't show how mobile it is. A hop's barrier is r²SCAN's highest saddle over the start, with no zero-point energy or correction for images. Where it has several, those within 0.1 eV of that one were tested too, and some lower ones, as where its prefactor is large. Its rate adds the waiting time over any of them that lengthens the wait by a quarter or more in some method. An untested one may still be the slowest. A rate is along that one way, and counts no time in any minimum but the start. A hop's end may fall further. A single hop may be undone, so these aren't the activation energies of diffusion. A hop is a site's lowest of its sort in r²SCAN, even where the defect would sooner ionise. A site has no value where none of that sort was converged, and may have none where its search suggests a lower one, so those that have one needn't be typical. Nor has it one in a method in which the hop is shallow, with a filled level at its start or a counted saddle over the conduction edge or within 0.3 eV of it. Of a site's hops that end with the same sort of bonds among anions, only the lowest counts, and none does where a lower way was left unjoined. Rates are from harmonic transition-state theory with quantum modes and no thermal expansion, times Skodje and Truhlar's tunnelling factor for a parabolic barrier. A prefactor is one saddle's rate divided by exp(−barrier/kT), so it includes the zero-point energy, which the barrier leaves out. Every method's rate has r²SCAN's prefactor, in which any other mode within 15 cm⁻¹ of zero counts as 15. Two sites that lead to one form and hop count once. The methods share their sites, so they can agree on a difference that is only the sites' scatter. At 14 sites of seven such defects in two compositions, r²SCAN's search was repeated with about twice the starts and paths. Two, of F and Cl in an O's place, found lower starts and hadn't ended. Of the others' 14 lowest barriers, eight stayed within 0.05 eV, and six fell, by 3 to 23%, so a lower hop is often missed. Converged again in cells four times as large, in r²SCAN at the lower cutoff, 13 barriers moved by 0.06 eV (root mean square; 4% of their mean), and one of them by about 20%. Another, which moves 26 atoms, didn't converge there. At the same structures, 94 r²SCAN barriers, none of them O₂'s, differed in VASP by 0.05 eV (root mean square; 4% of their mean), and the oxide ion's by 9%. Against the RPA at the same structures, 131 barriers of F, Cl, N₂ and the oxide ion differed by 8% in r²SCAN, 4% in HSE06, 5% in DD-PBE0 and 14% in HISS (root mean squares, over their mean of 1.3 eV). These defects' prefactors weren't tested, and nor was the harmonic approximation. We know of no measured barrier or rate that is surely this defect's, so these values are unchecked."], "members": [{"member": "In:Ga:Zn = 0:1:1, cooled at 10 K/ps", "note": "Over 8 of 8 sites, with a standard error of about 1.82.", "r²SCAN": 2.9, "HSE06": 2.6, "DD-PBE0": 2.6, "HISS": 2.3, "HSE06, relaxed": 2.6}, {"member": "In:Ga:Zn = 1:1:1, cooled at 10 K/ps", "note": "Over 14 of 16 sites, with a standard error of about 1.42.", "r²SCAN": 3.7, "HSE06": 3.6, "DD-PBE0": 3.6, "HISS": 3.2, "HSE06, relaxed": 3.6}, {"member": "In:Ga:Zn = 2:1:1, cooled at 10 K/ps", "note": "Over 6 of 8 sites, with a standard error of about 1.61. Those that have it needn't be typical.", "r²SCAN": 1.6, "HSE06": 1.2, "DD-PBE0": 1.1, "HISS": 0.4, "HSE06, relaxed": 1.2}, {"member": "In:Ga:Zn = 3:1:1, cooled at 10 K/ps", "note": "Over 7 of 8 sites, with a standard error of about 1.66.", "r²SCAN": 5.1, "HSE06": 5.4, "DD-PBE0": 5.4, "HISS": 5.4, "HSE06, relaxed": 5.4}, {"member": "In:Ga:Zn = 4:1:1, cooled at 10 K/ps", "note": "Over 6 of 7 sites, with a standard error of about 1.33.", "r²SCAN": 0.8, "HSE06": 0.9, "DD-PBE0": 0.9, "HISS": 0.6, "HSE06, relaxed": 0.9}, {"member": "In:Ga:Zn = 10:1:1, cooled at 30 K/ps", "note": "Over 7 of 7 sites, with a standard error of about 1.64.", "r²SCAN": -0.8, "HSE06": -0.7, "DD-PBE0": -0.7, "HISS": -1.1, "HSE06, relaxed": -0.6}], "agreement": {"margin": 2.57, "all methods": {"on_each_member's_sign": {"agree": 2, "disagree": 0, "too_close_to_tell": 4}, "on_each_pair's_order": {"agree": 6, "disagree": 0, "too_close_to_tell": 9}}, "HSE06 against r²SCAN": {"on_each_member's_sign": {"agree": 3, "disagree": 0, "too_close_to_tell": 3}, "on_each_pair's_order": {"agree": 6, "disagree": 0, "too_close_to_tell": 9}, "mean_difference": -0.05, "mean_absolute_difference_as_percent_of_the_mean_size": null, "mean_absolute_difference_in_changes_between_members_as_percent_of_their_mean_size": 12.4}, "DD-PBE0 against r²SCAN": {"on_each_member's_sign": {"agree": 3, "disagree": 0, "too_close_to_tell": 3}, "on_each_pair's_order": {"agree": 6, "disagree": 0, "too_close_to_tell": 9}, "mean_difference": -0.0667, "mean_absolute_difference_as_percent_of_the_mean_size": null, "mean_absolute_difference_in_changes_between_members_as_percent_of_their_mean_size": 13.7}, "HISS against r²SCAN": {"on_each_member's_sign": {"agree": 2, "disagree": 0, "too_close_to_tell": 4}, "on_each_pair's_order": {"agree": 6, "disagree": 0, "too_close_to_tell": 9}, "mean_difference": -0.417, "mean_absolute_difference_as_percent_of_the_mean_size": null, "mean_absolute_difference_in_changes_between_members_as_percent_of_their_mean_size": 22.5}, "HSE06, relaxed against r²SCAN": {"on_each_member's_sign": {"agree": 3, "disagree": 0, "too_close_to_tell": 3}, "on_each_pair's_order": {"agree": 6, "disagree": 0, "too_close_to_tell": 9}, "mean_difference": -0.0333, "mean_absolute_difference_as_percent_of_the_mean_size": null, "mean_absolute_difference_in_changes_between_members_as_percent_of_their_mean_size": 13.2}}}, {"quantity": "the mean over sites of the formation energy at charge −1, in eV", "methods_and_checks": ["Plane-wave PAW DFT in our DFT code, in periodic amorphous cells of about 72 metal atoms that a learned potential quenched and r²SCAN relaxed. r²SCAN found the structures, and the hybrids are single points there. DD-PBE0 has 1/ε∞ of exact exchange, and HISS is a double range-separated hybrid. Each site is an O that was chosen at random, apart from its cell's others. \"HSE06, relaxed\" is no single point, but has each structure converged again in HSE06. At each charge DFT relaxed starting structures about the site. Where a first round of those gave a form of the wanted sort, with an even number of electrons, a learned potential proposed more. The lowest form of that sort was taken, which needn't be the lowest in the cell. Where hops were searched, it then settled, step by step, into any lower minimum that it reaches with its charge kept, either over less than 0.2 eV or, if that minimum is no hop away, by a way no higher than its lowest hop. The film wasn't annealed about it. Only the ion Cl⁻ was searched, between the film's atoms or in the place of an O that it pushes out. The first starts lay within about 3.5 Å of the chosen O, and were followed wherever they relaxed to. A formation energy has the Fermi level at the same method's conduction edge, counts Cl from ½Cl₂ at rest, and has Kumagai and Oba's correction for a charge's images. A site that has no such form, as one that traps nothing, has no value. Two sites that lead to one form count once. The methods share their sites, so they can agree on a difference that is only the sites' scatter. At 30 sites of ten such defects in three compositions, r²SCAN's search was repeated with up to twice the starts and other random shakes. Of their 55 forms, 51 kept their energy within 0.05 eV. The other four differed by 0.3 to 0.5 eV (20 to 35% of r²SCAN's mean gap), two each way, so a search can miss a lower form. In cells four times as large, relaxed again in r²SCAN at the lower cutoff and with no new search, 55 formation energies moved by 0.13 eV, and 39 levels by 0.12 (root mean squares; both about 9% of that gap). Those of charged added O, of two holes and of two trapped electrons moved by up to 0.5. At the same structures, 16 r²SCAN levels differed in VASP by 0.04 eV, and 47 formation energies by 0.08 (root mean squares; 3 and 6% of that gap). No energy or level of this defect in an amorphous film was compared with a measurement, so those and their trends with composition are unchecked. In crystals, the enthalpies of making ZnCl₂, GaCl₃ and InCl₃ from their metals' oxides and Cl₂, with O₂ given off, were compared with measured ones, at 298 K and with r²SCAN's harmonic modes. HSE06's were 0.06 eV off for each Cl (a root mean square; 25% of these small enthalpies), within our bar of 0.2 eV, r²SCAN's 28%, DD-PBE0's 24% and HISS's 9%. HSE06's changes between metals were off by 12% of the measured changes, within our bar of 50%. None has dispersion, which would lower these open crystals, so errors may cancel there. HSE06's gap of amorphous InGaZnO₄ is 21% under measured ones, and DD-PBE0's and HISS's are 8 to 9% over."], "members": [{"member": "In:Ga:Zn = 0:1:1, cooled at 10 K/ps", "note": "Over 8 of 8 sites, with a standard error of about 0.19. Hops were searched at 8 sites, which lets a form settle lower.", "r²SCAN": -1.42, "HSE06": -1.35, "DD-PBE0": -1.96, "HISS": -1.89, "HSE06, relaxed": -1.37}, {"member": "In:Ga:Zn = 1:1:1, cooled at 10 K/ps", "note": "Over 15 of 16 sites, with a standard error of about 0.12. Hops were searched at 16 sites, which lets a form settle lower.", "r²SCAN": -0.85, "HSE06": -0.71, "DD-PBE0": -1.16, "HISS": -1.25, "HSE06, relaxed": -0.74}, {"member": "In:Ga:Zn = 2:1:1, cooled at 10 K/ps", "note": "Over 8 of 8 sites, with a standard error of about 0.18. Hops were searched at 8 sites, which lets a form settle lower.", "r²SCAN": -1.03, "HSE06": -0.87, "DD-PBE0": -1.28, "HISS": -1.45, "HSE06, relaxed": -0.91}, {"member": "In:Ga:Zn = 3:1:1, cooled at 10 K/ps", "note": "Over 8 of 8 sites, with a standard error of about 0.10. Hops were searched at 8 sites, which lets a form settle lower.", "r²SCAN": -0.64, "HSE06": -0.5, "DD-PBE0": -0.88, "HISS": -1.1, "HSE06, relaxed": -0.54}, {"member": "In:Ga:Zn = 4:1:1, cooled at 10 K/ps", "note": "Over 6 of 7 sites, with a standard error of about 0.12. Hops were searched at 7 sites, which lets a form settle lower.", "r²SCAN": -0.71, "HSE06": -0.59, "DD-PBE0": -0.95, "HISS": -1.24, "HSE06, relaxed": -0.64}, {"member": "In:Ga:Zn = 10:1:1, cooled at 30 K/ps", "note": "Over 7 of 7 sites, with a standard error of about 0.19. Hops were searched at 7 sites, which lets a form settle lower.", "r²SCAN": -0.75, "HSE06": -0.57, "DD-PBE0": -0.9, "HISS": -1.2, "HSE06, relaxed": -0.6}], "agreement": {"margin": 0.27, "all methods": {"on_each_member's_sign": {"agree": 6, "disagree": 0}, "on_each_pair's_order": {"agree": 6, "disagree": 0, "too_close_to_tell": 9}}, "HSE06 against r²SCAN": {"on_each_member's_sign": {"agree": 6, "disagree": 0}, "on_each_pair's_order": {"agree": 8, "disagree": 0, "too_close_to_tell": 7}, "mean_difference": 0.135, "mean_absolute_difference_as_percent_of_the_mean_size": 15.0, "mean_absolute_difference_in_changes_between_members_as_percent_of_their_mean_size": 13.5}, "DD-PBE0 against r²SCAN": {"on_each_member's_sign": {"agree": 6, "disagree": 0}, "on_each_pair's_order": {"agree": 8, "disagree": 0, "too_close_to_tell": 7}, "mean_difference": -0.288, "mean_absolute_difference_as_percent_of_the_mean_size": 32.0, "mean_absolute_difference_in_changes_between_members_as_percent_of_their_mean_size": 43.8}, "HISS against r²SCAN": {"on_each_member's_sign": {"agree": 6, "disagree": 0}, "on_each_pair's_order": {"agree": 6, "disagree": 0, "too_close_to_tell": 9}, "mean_difference": -0.455, "mean_absolute_difference_as_percent_of_the_mean_size": 50.6, "mean_absolute_difference_in_changes_between_members_as_percent_of_their_mean_size": 16.3}, "HSE06, relaxed against r²SCAN": {"on_each_member's_sign": {"agree": 6, "disagree": 0}, "on_each_pair's_order": {"agree": 7, "disagree": 0, "too_close_to_tell": 8}, "mean_difference": 0.1, "mean_absolute_difference_as_percent_of_the_mean_size": 11.1, "mean_absolute_difference_in_changes_between_members_as_percent_of_their_mean_size": 13.3}}}]}